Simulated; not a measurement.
{"what": "The passage of one Cs atom through monolayer 1T-PtS₂ with one S vacancy in the upper face.", "series": ["Metals through monolayer 1T-PtS₂ with one S vacancy in the upper face (the metal changes)", "Cs through openings in monolayer 1T-PtS₂ (the opening changes)", "Cs through sheets with one chalcogen vacancy in the upper face (the sheet changes)"], "method": "Plane-wave PAW DFT in our DFT code, with a smooth cutoff about 570 eV, Gaussian smearing of 0.01 eV, a dipole correction and a search for lower electronic states at each minimum and top. Structures, and every value that names no other method, are from r²SCAN+rVV10 on Γ alone, at its own lattice constant. The values of HSE06+rVV10, rev-vdW-DF2, RPBE are single points at those structures, and not their own minima or saddles. HSE06's rVV10 has our DFT code's own fitted damping. RPBE has no dispersion. Each value under energies includes the change that r²SCAN+rVV10 gave on a Γ-centred 3×3 k-mesh. The periodic cell is neutral, with one guest, and the sheet free-standing, with no substrate, metal film or field. Energies are static, with no zero-point or thermal terms, and with collinear spin and no spin–orbit coupling.", "search": "The learned potential PET-MAD-S 1.6 proposed the structures: it dropped the atom on up to ten spots of each face (or of one, where they're alike) and put it at 16 random places in the sheet, all within 2.6 Å of the defect's middle, and relaxed 9 ways through, of which 3 had their minima relaxed in DFT. The minima and tops given here were then relaxed in r²SCAN+rVV10, with every atom free and the cell fixed, the tops by a climbing elastic band. The atom was also dropped into the widest channel in r²SCAN+rVV10 itself. The path is the lowest over all those hops, which may be joined through copies by symmetry. Hops that looked far lower than the highest weren't climbed. No path was tried on which the atom stays behind in place of one of the sheet's, so a lower route may exist.", "lab_check": "The barriers are unchecked, as we found no measured one for a metal's passage through a known opening. Against related measurements, mostly on supported sheets or bulk crystals, r²SCAN+rVV10 missed two of our marks. Taking a top under the free atom's energy plus 0.3 eV as passable, it gave 4 of 5 reported outcomes (3 of them inferred with DFT's help), but not the only one that was blocked, Au at bilayer silica. For K on graphene it gave a binding 46% (0.46 eV) stronger, and a height just over 7% lower, than those on graphite, against marks of 25% and 7%. It met our marks on 6 bond lengths in graphene's holes (1.2% off on average; 4 are EXAFS fits of N-doped carbon powders) and on adatoms' sites and magnetism (5 of 6 right, but not Co's site).", "known_errors": "The search can miss a lower path or minimum. A second one, with other random starts and twice the effort, moved 5 of 58 random cases' barriers by over 0.1 eV: one down by 0.4 eV (53%), and four up by 8 to 14%. Another learned potential led DFT to a barrier over 0.1 eV lower in 2 of 27 (by 4 to 5%), and to such a deeper minimum in 1 of 28 (by 7% of its binding). Cells about twice as large moved 10 barriers by 0.05 eV on average (1.5% of their mean, but 45% of the smallest), and their binding energies by up to 7%, though the cases that depend most on the k-mesh weren't among them. In 4 cases VASP, on the same structures, differed by up to 0.02 eV in the barrier (at most 8%) and up to 0.13 eV in the binding energy (29% of that one).", "definitions": "A minimum counts if the guest has pulled none of the sheet's atoms from its place and lies within 3.4 Å of the defect's axis, or else only where no other was found. A landing is the lowest such one that an atom dropped from that side relaxed into, which can lie within the sheet, or at which the proposed paths stopped at over 1.8 Å from the middle on that side, if the way from there has the same top. A barrier is the path's top over that landing, so it leaves out the energy to get away again afterwards. The binding energy is the free atom's and the empty sheet's, less that of the deepest minimum that counts, which needn't lie on the path. A height is over the sheet's middle plane, as that lies about the atom. The solid metal is bcc Cs.", "empty_sheet": {"cell": "Pt16S31", "unstrained_lattice_constant_A": 3.524, "faces_are_alike": false, "widest_straight_channel_radius_to_the_nuclei_A": 1.98, "cell_moment_muB": {"r²SCAN+rVV10": 0.0, "HSE06+rVV10": 0.0, "rev-vdW-DF2": 0.0, "RPBE": 0.0}, "highest_filled_and_lowest_empty_level_from_the_upper_vacuum_eV": {"r²SCAN+rVV10": [-6.29, -5.02], "HSE06+rVV10": [-6.51, -4.86]}, "about": "This is the lowest form that was found from starts near the plain cut. One whose atoms have hopped to other sites could be lower.", "largest_move_as_the_opening_relaxed_A": 0.09}, "free_atom_moment_muB": {"r²SCAN+rVV10": 1.0, "HSE06+rVV10": 1.0, "rev-vdW-DF2": 1.0, "RPBE": 1.0}, "energies": {"barrier_from_above_eV": {"r²SCAN+rVV10": 6.65, "HSE06+rVV10": 6.69, "rev-vdW-DF2": 6.31, "RPBE": 6.09}, "barrier_from_below_eV": {"r²SCAN+rVV10": 6.35, "HSE06+rVV10": 6.46, "rev-vdW-DF2": 6.01, "RPBE": 5.88}, "binding_energy_eV": {"r²SCAN+rVV10": 3.46, "HSE06+rVV10": 3.49, "rev-vdW-DF2": 3.05, "RPBE": 2.55}, "top_over_the_free_atom_eV": {"r²SCAN+rVV10": 3.18, "HSE06+rVV10": 3.2, "rev-vdW-DF2": 3.26, "RPBE": 3.55}, "deepest_minimum_over_the_solid_metal_eV": {"r²SCAN+rVV10": -2.69}, "top_over_the_solid_metal_eV": {"r²SCAN+rVV10": 3.96}, "deepest_minimum_over_an_adatom_on_the_perfect_sheet_eV": {"r²SCAN+rVV10": -1.03, "HSE06+rVV10": -1.18, "rev-vdW-DF2": -0.87, "RPBE": -0.77}, "top_over_an_adatom_on_the_perfect_sheet_eV": {"r²SCAN+rVV10": 5.62, "HSE06+rVV10": 5.51, "rev-vdW-DF2": 5.43, "RPBE": 5.32}}, "agreement": {"barrier_from_above": "The 4 functionals span 0.60 eV (9% of r²SCAN+rVV10's value), and agree on the sign.", "binding_energy": "The 4 functionals span 0.94 eV (27% of r²SCAN+rVV10's value), and agree on the sign.", "top_over_the_free_atom": "The 4 functionals span 0.37 eV (12% of r²SCAN+rVV10's value), and agree on the sign."}, "rates": {"about": "log₁₀ of the passages a second of an atom at the upper landing, by Arrhenius's law with an assumed, and not calculated, attempt frequency of 10¹³ per second. It leaves out getting away on the far side, and the atom's leaving by easier ways.", "at_100_C": {"r²SCAN+rVV10": -76.8, "HSE06+rVV10": -77.4, "rev-vdW-DF2": -72.2, "RPBE": -69.3, "spread_in_decades": 8.1}, "at_400_C": {"r²SCAN+rVV10": -36.8, "HSE06+rVV10": -37.1, "rev-vdW-DF2": -34.2, "RPBE": -32.6, "spread_in_decades": 4.5}}, "landing_from_above": {"height_A": 3.17, "nearest_neighbours_A": {"Pt": [3.72, 3.73, 3.85]}, "guest_hirshfeld_moment_muB": 0.01, "guest_bader_charge_e": 0.88, "largest_move_of_a_sheet_atom_A": 0.16, "cell_moment_muB": {"r²SCAN+rVV10": 1.0, "HSE06+rVV10": 1.0, "rev-vdW-DF2": 1.0, "RPBE": 1.0}, "highest_filled_and_lowest_empty_level_from_the_upper_vacuum_eV": {"r²SCAN+rVV10": [-4.4, -3.96], "HSE06+rVV10": [-4.82, -3.79]}}, "landing_from_below": {"height_A": -3.91, "nearest_neighbours_A": {"S": [3.39, 3.39, 3.42], "Pt": [3.91]}, "guest_hirshfeld_moment_muB": 0.0, "guest_bader_charge_e": 0.89, "largest_move_of_a_sheet_atom_A": 0.21, "cell_moment_muB": {"r²SCAN+rVV10": 1.0, "HSE06+rVV10": 1.0, "rev-vdW-DF2": 1.0, "RPBE": 1.0}, "highest_filled_and_lowest_empty_level_from_the_upper_vacuum_eV": {"r²SCAN+rVV10": [-5.55, -5.06], "HSE06+rVV10": [-5.98, -4.95]}}, "top_of_the_path": {"height_A": -0.04, "nearest_neighbours_A": {"Pt": [3.1, 3.12, 3.24, 3.3], "S": [3.32, 3.34, 3.37, 3.4, 3.61, 3.67]}, "guest_hirshfeld_moment_muB": 0.02, "guest_bader_charge_e": 0.78, "sheet_bonds_opened": ["Pt–S from 2.34 to 4.26 Å", "Pt–S from 2.34 to 6.88 Å", "Pt–S from 2.39 to 4.36 Å", "Pt–S from 2.40 to 5.47 Å"], "largest_move_of_a_sheet_atom_A": 3.02, "cell_moment_muB": {"r²SCAN+rVV10": 1.0, "HSE06+rVV10": 1.0, "rev-vdW-DF2": 1.0, "RPBE": 1.0}, "highest_filled_and_lowest_empty_level_from_the_upper_vacuum_eV": {"r²SCAN+rVV10": [-5.49, -5.37], "HSE06+rVV10": [-5.72, -5.34]}, "energy_of_bending_the_sheet_alone_eV": 6.4}, "path": {"about": "From above to below, in r²SCAN+rVV10, without the finer mesh. Energies count from the landing from above, and the images' include the smearing's entropy.", "steps": [{"minimum_eV": 0.0, "height_A": 3.17, "nearest_neighbours_A": {"Pt": [3.72, 3.73, 3.85]}}, {"hop": "climbed", "top_eV": 6.6, "images_height_A": [3.17, 3.12, 3.03, -0.04, -3.06, -4.07, -3.62, -3.69, -4.34], "images_eV": [0.0, 2.97, 4.75, 6.6, 5.29, 3.62, 2.52, 2.33, 2.84], "images_cell_moment_muB": [1.0, 1.0, 1.0, 1.0, 1.0, 1.0, 1.0, 1.0, 1.0], "its_dips_relaxed": [{"minimum_eV": 0.27, "height_A": -3.91, "nearest_neighbours_A": {"S": [3.39, 3.39, 3.41], "Pt": [3.9]}}]}, {"minimum_eV": 2.84, "height_A": -4.34, "nearest_neighbours_A": {"S": [3.32, 3.32, 3.5]}}, {"hop": "not climbed, as it looked far lower than the highest"}, {"minimum_eV": 0.27, "height_A": -3.91, "nearest_neighbours_A": {"S": [3.39, 3.39, 3.42], "Pt": [3.91]}}], "crosses_this_far_from_the_axis_A": 1.0, "higher_paths_tops_eV": [7.15, 7.41]}, "structures": {"about": "Cartesian positions in Å, from r²SCAN+rVV10, of the guest and of 24 of the sheet's atoms about its way.", "cell": [[14.094, 0.0, 0.0], [-7.047, 12.206, 0.0], [0.0, 0.0, 16.0]], "empty": ["Pt -1.71 0.99 -0.07", "S -1.75 -1.01 -1.29", "Pt -3.51 4.05 0.02", "S -1.72 3.00 1.23", "S -3.53 2.04 -1.23", "Pt 0.00 -1.98 -0.07", "S 1.73 -2.99 1.23", "S 0.00 -4.08 -1.23", "Pt 1.71 0.99 -0.07", "S 3.46 -0.01 1.23", "S 1.75 -1.01 -1.29", "Pt 0.00 4.06 -0.02", "S 1.72 3.00 1.23", "S 0.00 2.02 -1.29", "S -1.77 5.08 -1.25", "Pt 3.51 -2.03 -0.02", "Pt 5.26 1.01 0.03", "Pt 3.51 4.05 0.02", "S 3.53 2.04 -1.23", "S 1.77 5.08 -1.25", "Pt -5.26 1.01 0.02", "S -3.46 -0.01 1.23", "Pt -3.51 -2.03 -0.02", "S -1.73 -2.99 1.23"], "landing_from_above": ["Cs -0.02 0.15 3.12", "Pt -1.72 0.96 -0.09", "S -1.76 -1.02 -1.30", "Pt -3.52 4.06 0.03", "S -1.74 2.97 1.21", "S -3.66 2.12 -1.30", "Pt 0.00 -1.98 -0.09", "S 1.74 -2.97 1.24", "S 0.00 -4.10 -1.22", "Pt 1.72 0.96 -0.09", "S 3.47 0.00 1.21", "S 1.76 -1.02 -1.30", "Pt 0.00 4.04 -0.02", "S 1.73 2.97 1.21", "S 0.00 2.00 -1.29", "S -1.77 5.07 -1.24", "Pt 3.52 -2.03 -0.02", "Pt 5.28 1.02 0.02", "Pt 3.52 4.06 0.04", "S 3.65 2.11 -1.30", "S 1.77 5.07 -1.23", "Pt -5.29 1.03 0.02", "S -3.46 0.00 1.21", "Pt -3.52 -2.03 -0.02", "S -1.74 -2.97 1.24"], "landing_from_below": ["Cs -1.80 1.06 -3.93", "Pt -1.74 0.98 -0.02", "S -1.73 -1.02 -1.22", "Pt -3.53 4.07 0.01", "S -1.76 3.00 1.22", "S -3.69 2.13 -1.33", "Pt 0.02 -2.02 -0.03", "S 1.76 -3.00 1.26", "S 0.00 -4.09 -1.22", "Pt 1.75 0.97 -0.03", "S 3.49 0.00 1.23", "S 1.75 -1.02 -1.24", "Pt 0.00 4.05 0.00", "S 1.75 3.00 1.24", "S 0.01 1.99 -1.22", "S -1.76 5.07 -1.25", "Pt 3.53 -2.03 -0.01", "Pt 5.28 1.02 0.01", "Pt 3.52 4.05 0.02", "S 3.62 2.09 -1.29", "S 1.77 5.07 -1.24", "Pt -5.29 1.02 0.00", "S -3.49 0.01 1.22", "Pt -3.52 -2.03 0.00", "S -1.75 -3.00 1.26"], "top_of_the_path": ["Cs -0.02 1.02 0.03", "Pt -2.55 1.47 1.76", "S -1.93 -1.27 -1.43", "Pt -3.52 4.15 0.43", "S -1.72 3.60 2.01", "S -3.27 1.92 -0.32", "Pt -0.10 -2.19 -0.36", "S 1.68 -2.97 0.99", "S -0.04 -4.34 -1.39", "Pt 2.47 0.64 -1.82", "S 3.20 0.15 0.48", "S 1.68 -1.56 -1.85", "Pt 0.05 4.29 0.52", "S 1.86 3.32 1.55", "S 1.59 1.20 -3.73", "S -1.75 5.02 -0.86", "Pt 3.44 -2.08 -0.32", "Pt 5.28 1.09 -0.20", "Pt 3.51 4.12 0.07", "S 3.89 2.41 -1.60", "S 1.64 5.06 -1.05", "Pt -5.36 0.99 0.30", "S -3.89 -0.33 1.70", "Pt -3.59 -2.05 0.06", "S -1.72 -3.00 1.17"]}, "run_times": ["relaxation with r²SCAN+rVV10 in our DFT code (3 atoms): 8 s on 8 vCPUs (AMD EPYC).", "starting structures, relaxed by the learned potential PET-MAD-S 1.6 (47 atoms): 30 s on 4 vCPUs (AMD EPYC).", "r²SCAN+rVV10 relaxations in our DFT code, with searches for lower electronic states, 24 runs (47 to 48 atoms): 68 to 178 s each on 16 vCPUs (AMD EPYC).", "a search for resting places and paths, by the learned potential PET-MAD-S 1.6 (48 atoms): 1,264 s on 8 vCPUs (AMD EPYC).", "r²SCAN+rVV10 climbing elastic band in our DFT code, with a search for lower electronic states at its top, 3 runs (48 atoms): 735 to 1,285 s each on 16 vCPUs (AMD EPYC).", "single points in our DFT code, with searches for lower electronic states, by r²SCAN+rVV10, rev-vdW-DF2, RPBE, 5 runs (1 to 48 atoms): 45 to 544 s each on 16 vCPUs (AMD EPYC).", "HSE06+rVV10 single point in our DFT code, started from r²SCAN+rVV10's, with searches for lower electronic states, 3 runs (47 to 48 atoms): 29 to 61 s each on one H200.", "HSE06+rVV10 single point in our DFT code, started from r²SCAN+rVV10's, with searches for lower electronic states, 2 runs (1 to 48 atoms): 14 to 30 s each on one H100.", "single points in our DFT code, with searches for lower electronic states, by r²SCAN+rVV10 (47 atoms): 106 s on 16 vCPUs (AMD EPYC).", "r²SCAN+rVV10 relaxation of the solid metal in our DFT code (1 atoms): 14 s on 8 vCPUs (AMD EPYC)."]}